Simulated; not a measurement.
{"formula": "Rh2Pd3Pt2", "space_group": "P-1", "property": "Bader charges", "method": {"name": "r²SCAN, with Bader's analysis of the density", "program": "our DFT code", "known_error": "In our tests on over 100 crystals, our DFT code's and VASP's mean charges of an element differed by 0.01 e in the median, and by about 0.3 e at most, in perchlorates, where our DFT code's match a calculation with all the electrons."}, "notes": ["A Bader charge is not an oxidation state: in a salt it's usually smaller, and in an alloy it also counts how the atoms share the space.", "Our own script averages the atoms' charges, and gives any maximum of the density on a bond between two like atoms of a non-metal or metalloid to those atoms.", "Electrons between the atoms, as in an electride, count as an atom's unless the density has a maximum there.", "The values leave out spin–orbit coupling.", "The remaining notes are on the crystal's structure and ground state.", "The magnetic orders were compared without spin–orbit coupling, which is strong on Rh, and can change which is lowest.", "r²SCAN can give a metal moments that are too large, or that the real one lacks, and can choose the wrong order."], "structure": {"cell": {"a": 4.77, "b": 4.771, "c": 4.784, "alpha": 99.76, "beta": 99.43, "gamma": 99.68}, "sites": [["Rh", "2i", 0.1399, 0.2837, 0.5656], ["Pd", "1a", 0, 0, 0], ["Pd", "2i", 0.2862, 0.5708, 0.1444], ["Pt", "2i", 0.4244, 0.8554, 0.7109]], "relaxed_in": "r²SCAN", "starting_structure": "a calculated one from the Alexandria database"}, "values": {"mean_charges_e": {"Rh": 0.18, "Pd": 0.03, "Pt": -0.22}, "mean_basin_volumes_Å3": {"Rh": 14.2, "Pd": 14.2, "Pt": 16.3}}, "ground_state": {"method": "r²SCAN", "program": "our DFT code", "energy_above_hull_meV_per_atom": 40, "magnetic_order": "ferromagnetic"}, "run_times": {"this_property": ["Our DFT code, r²SCAN single point with Bader charges (7 atoms, 1,008 k-points, spin-polarised): 64 s on 16 vCPUs (AMD EPYC)."]}}